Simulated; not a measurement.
{"formula": "Ba2MgAl2Sb4", "space_group": "C2/m", "property": "band gap under pressure", "method": {"name": "r²SCAN+rVV10, from cells of slightly less and more volume with the shape and atoms relaxed, at 0 K", "program": "dft", "known_error": "In our tests of r²SCAN on nine mostly stiff crystals without moments, the gap's dE/d ln V was on average 1.0 eV from the measured one and its dE/dP 7 meV per GPa, though a soft crystal's error per GPa can be many times that."}, "notes": ["The slopes leave out spin–orbit coupling, which can change them."], "caution": "The crystal's structure or ground state is in some doubt; see the notes after the results.", "values": {"gap_slope_with_pressure_meV_per_GPa": -42.9, "gap_slope_with_log_volume_eV": 1.62, "least_direct_gap_slope_with_log_volume_eV": 1.57, "hydrostatic_bulk_modulus_GPa": 37.8}, "structure": {"cell": {"a": 16.756, "b": 4.332, "c": 8.068, "beta": 109.15}, "sites": [["Ba", "4i", 0.1226, 0, 0.5491], ["Mg", "2a", 0, 0, 0], ["Al", "4i", 0.3309, 0, 0.0207], ["Sb", "4i", 0.2111, 0, 0.1952], ["Sb", "4i", 0.4854, 0, 0.2397]], "relaxed_in": "r²SCAN+rVV10", "starting_structure": "a calculated one from the Alexandria database"}, "ground_state": {"method": "r²SCAN+rVV10", "program": "dft", "energy_above_hull_meV_per_atom": 61, "band_gap_eV": 0.1, "band_gap_with_spin_orbit_eV": 0.11, "magnetic_order": "none"}, "notes_on_the_results": {"notes": ["With 1% less and more volume (steps of 0.01 in ln V), and the shape and atoms relaxed, the pressure changes by +0.39 and −0.37 GPa, which is a bulk modulus of 37.8 GPa. Each 1% of volume changes a by 0.51%, b by 0.25% and c by 0.27%, and the angles too.", "The r²SCAN+rVV10 gap changes by −17 meV when squeezed and by +16 meV when stretched, so dE/d ln V is 1.62 eV and dE/dP is −42.9 meV per GPa.", "The least direct gap changes by −17 meV when squeezed and by +14 meV when stretched, so its dE/d ln V is 1.57 eV and its dE/dP is −41.6 meV per GPa.", "The remaining notes are on the crystal's structure and ground state.", "In r²SCAN+rVV10, a gap as narrow as this crystal's is often half the real one, or less."]}, "run_times": {"this_property": ["r²SCAN+rVV10 relaxation in a fixed cell, 9 runs (9 atoms, 160 k-points): from 10 s (3 steps) to 22 s (5 steps) on 16 vCPUs, summing to 2.1 min.", "r²SCAN+rVV10 single point with band energies, 3 runs (9 atoms): from 11 s (96 k-points, bands at 158 k-points) to 17 s (80 k-points, bands at 158 k-points) on 16 vCPUs, summing to 41 s.", "Together these used 44 vCPU-minutes."]}}